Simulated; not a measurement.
{"formula": "Li3CoH6", "space_group": "C2/m", "property": "Bader charges", "method": {"name": "r²SCAN, with Bader's analysis of the density", "program": "our DFT code", "known_error": "In our tests on over 100 crystals, our DFT code's and VASP's mean charges of an element differed by 0.01 e in the median, and by about 0.3 e at most, in perchlorates, where our DFT code's match a calculation with all the electrons."}, "notes": ["A Bader charge is not an oxidation state: in a salt it's usually smaller, and in an alloy it also counts how the atoms share the space.", "Our own script averages the atoms' charges, and gives any maximum of the density on a bond between two like atoms of a non-metal or metalloid to those atoms.", "The remaining notes are on the crystal's structure and ground state.", "The gap in r²SCAN is typically 20 to 30% too narrow, by our tests."], "caution": "The crystal's structure or ground state is in some doubt; see the notes after the results.", "structure": {"cell": {"a": 7.988, "b": 4.626, "c": 4.647, "beta": 124.48}, "sites": [["Li", "2a", 0, 0, 0], ["Li", "4i", 0.2453, 0, 0.7333], ["Co", "2d", 0, 0.5, 0.5], ["H", "4i", 0.279, 0, 0.1895], ["H", "8j", 0.0492, 0.2695, 0.3267]], "relaxed_in": "r²SCAN", "starting_structure": "a calculated one from the Alexandria database"}, "values": {"mean_charges_e": {"Li": 0.89, "Co": 0.4, "H": -0.51}, "mean_basin_volumes_Å3": {"Li": 3.4, "Co": 11.7, "H": 8.1}}, "ground_state": {"method": "r²SCAN", "program": "our DFT code", "energy_above_hull_meV_per_atom": 25, "magnetic_order": "none"}, "notes_on_the_results": {"notes": ["The remaining notes are on the crystal's structure and ground state.", "The crystal lies 25 meV per atom above another structure of this formula, one from our own calculations in space group P-31c."]}, "run_times": {"this_property": ["Our DFT code, r²SCAN single point with Bader charges (10 atoms, 8×8×8 k-mesh): 12 s on 4 vCPUs (Intel Xeon)."]}}